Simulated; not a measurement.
{"series": "BH3* + F* → BH2* + HF* on Mo(110)", "what_changes": "the layer that covers the face", "about": "These values are gathered from the members' own records, and the series may have further members that aren't given here. A pair of members is compared in the methods that have both. The methods disagree on it if two put it in opposite orders, each by more than any stated margin, and it's otherwise too close to tell if one is within that margin. Signs are counted likewise. A percentage is null where the mean size is within the margin. Agreement between methods doesn't show that they're right.", "quantities": [{"quantity": "the top above the reactants, in eV", "methods_and_checks": ["Plane-wave PAW DFT. rev-vdW-DF2 made the structures and vibrations, from starts that learned potentials proposed, and r²SCAN+rVV10, optB88-vdW and RPBE are single points on those structures. optB88-vdW is close kin to rev-vdW-DF2, so their agreement shows little. RPBE has no dispersion, so it binds large fragments too weakly, to the slab and to each other. A star marks what is adsorbed. Energies are electronic, with no zero-point energy unless they say so. PET-MAD ran with D3 dispersion. A covered cell keeps its whole layer, and no barrier to getting through that is counted. Against 15 barriers of small molecules on Ru, Rh, Ir and NiAl, derived from measurements (three are those of functionals that match molecular beams, one of them RPBE), the mean absolute error was 0.41 eV (46% of the mean size) in rev-vdW-DF2, 0.50 (55%) in r²SCAN+rVV10, 0.35 (39%) in optB88-vdW and 0.16 (18%) in RPBE. On average rev-vdW-DF2 put the 7 from the gas 0.56 eV (77%) too low, the 5 splittings on the surface 0.29 eV (31%) too low and the 3 recombinations 0.28 eV (22%) too high. In rev-vdW-DF2, 29 differences between them of over 0.2 eV (0.87 on average) were 58% off, and 86% had the right sign. So rev-vdW-DF2 missed our pass mark (0.2 eV and 25%, with differences under 50% off and 85% right in sign). RPBE met it. Trends between faces are barely tested. No measured case had a halogen, a precursor or a large ligand, or was on Mo or a silicide. That check is of clean faces. Among spectators only two values were checked, water's binding among O on Ru and CO's barrier to burning among O on Rh (with 0.44 of a layer, against the measured 0.5), and the mean absolute error was 0.18 eV (20% of the mean size) in rev-vdW-DF2, 0.33 (37%) in r²SCAN+rVV10, 0.18 (21%) in optB88-vdW and 0.27 (30%) in RPBE. These are too few for a pass."], "members": [{"member": "none", "rev-vdW-DF2": 1.75, "r²SCAN+rVV10": 1.88, "optB88-vdW": 1.84, "RPBE": 1.61}, {"member": "F*, 8 in the cell, or 7.1 a nm²", "note": "Its own record lists doubts. ", "rev-vdW-DF2": 1.46, "r²SCAN+rVV10": 1.62, "optB88-vdW": 1.53, "RPBE": 1.3}, {"member": "F*, 12 in the cell, or 10.7 a nm²", "note": "Its own record lists doubts. ", "rev-vdW-DF2": 1.72, "r²SCAN+rVV10": 1.72, "optB88-vdW": 1.8, "RPBE": 1.86}], "agreement": {"margin": 0.05, "all methods but RPBE": {"on_each_member's_sign": {"agree": 3, "disagree": 0}, "on_each_pair's_order": {"agree": 2, "disagree": 0, "too_close_to_tell": 1}}, "all methods": {"on_each_member's_sign": {"agree": 3, "disagree": 0}, "on_each_pair's_order": {"agree": 2, "disagree": 1}}, "r²SCAN+rVV10 against rev-vdW-DF2": {"on_each_member's_sign": {"agree": 3, "disagree": 0}, "on_each_pair's_order": {"agree": 2, "disagree": 0, "too_close_to_tell": 1}, "mean_difference": 0.0967, "mean_absolute_difference_as_percent_of_the_mean_size": 5.9, "mean_absolute_difference_in_changes_between_members_as_percent_of_their_mean_size": 55.2}, "optB88-vdW against rev-vdW-DF2": {"on_each_member's_sign": {"agree": 3, "disagree": 0}, "on_each_pair's_order": {"agree": 2, "disagree": 0, "too_close_to_tell": 1}, "mean_difference": 0.08, "mean_absolute_difference_as_percent_of_the_mean_size": 4.9, "mean_absolute_difference_in_changes_between_members_as_percent_of_their_mean_size": 6.9}, "RPBE against rev-vdW-DF2": {"on_each_member's_sign": {"agree": 3, "disagree": 0}, "on_each_pair's_order": {"agree": 2, "disagree": 0, "too_close_to_tell": 1}, "mean_difference": -0.0533, "mean_absolute_difference_as_percent_of_the_mean_size": 8.9, "mean_absolute_difference_in_changes_between_members_as_percent_of_their_mean_size": 103.4}}}]}